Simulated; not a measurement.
{"formula": "C9H17NO2", "space_group": "P-1", "property": "spin–orbit splittings at the band edges", "method": {"name": "r²SCAN with spin–orbit coupling", "program": "dft", "known_error": "In our tests on 11 semiconductors with no atom heavier than tellurium, r²SCAN's split-off energies were typically 5% under the measured ones (in Carrier and Wei, arXiv:cond-mat/0403409), while its gaps are usually too narrow, and its spin splittings have had only one test against measurement (Sakano et al., arXiv:1205.3005)."}, "notes": ["The bands, and so the gap, were made self-consistent with spin–orbit coupling, with no atom moved.", "The crystal has an inversion, which with time reversal keeps every level twofold, so no band's spins are split.", "Coordinates of k are in the reciprocal axes of the conventional cell.", "The remaining notes are on the crystal's structure and ground state.", "In a crystal of molecules, the gap in r²SCAN+rVV10 was typically 35 to 45% narrower than by G₀W₀ in our tests."], "values": {"r²SCAN_gap_without_the_coupling_eV": 5.42, "r²SCAN_gap_with_the_coupling_eV": 5.42, "valence_top_at": "zone-boundary point k = (0, 0.5, 0)", "conduction_bottom_at": "zone-boundary point k = (0.5, 0, 0)", "valence_spin_splitting_meV": 0, "valence_spin_splitting_coefficient_α_eV_Å": 0, "conduction_spin_splitting_meV": 0, "conduction_spin_splitting_coefficient_α_eV_Å": 0}, "structure": {"cell": {"a": 6.587, "b": 7.08, "c": 10.818, "alpha": 79.96, "beta": 73.98, "gamma": 71.24}, "sites": [["C", "2i", 0.0279, 0.1439, 0.3033], ["C", "2i", 0.0909, 0.7419, 0.5762], ["C", "2i", 0.115, 0.9464, 0.7451], ["C", "2i", 0.1646, 0.5133, 0.6014], ["C", "2i", 0.2778, 0.4577, 0.8183], ["C", "2i", 0.3428, 0.8111, 0.7571], ["C", "2i", 0.3468, 0.4181, 0.6746], ["C", "2i", 0.356, 0.6217, 0.8503], ["C", "2i", 0.3718, 0.2668, 0.8974], ["H", "2i", -0.0198, 0.7788, 0.5109], ["H", "2i", 0.0238, 1.0072, 0.8374], ["H", "2i", 0.0196, 0.4633, 0.6539], ["H", "2i", 0.1006, 0.2419, 0.2263], ["H", "2i", 0.0657, 0.2351, 0.9895], ["H", "2i", 0.098, 0.498, 0.8506], ["H", "2i", 0.1399, 0.0766, 0.6779], ["H", "2i", 0.168, 0.0199, 0.3238], ["H", "2i", 0.2328, 0.7948, 0.522], ["H", "2i", 0.2198, 0.4498, 0.5082], ["H", "2i", 0.296, 0.0462, 0.0302], ["H", "2i", 0.309, 0.716, 0.0232], ["H", "2i", 0.3969, 0.256, 0.6688], ["H", "2i", 0.4265, 0.8988, 0.7885], ["H", "2i", 0.4449, 0.7674, 0.662], ["H", "2i", 0.4946, 0.4649, 0.6264], ["H", "2i", 0.4694, 0.4453, 0.148], ["O", "2i", 0.2302, 0.6632, 0.9788], ["O", "2i", 0.4234, 0.8027, 0.1159], ["N", "2i", 0.2327, 0.1759, 0.9772]], "relaxed_in": "r²SCAN+rVV10", "starting_structure": "a measured one from the Crystallography Open Database"}, "ground_state": {"method": "r²SCAN+rVV10", "program": "dft", "energy_above_hull_meV_per_atom": 89, "magnetic_order": "none"}, "notes_on_the_results": {"notes": ["Without the coupling, neither edge is a threefold level that lies clear of the other bands, so no split-off energy is given.", "The remaining notes are on the crystal's structure and ground state.", "Its volume ends 8% smaller than in the measured structure from which it began. The calculation leaves out thermal and zero-point expansion."]}, "run_times": {"this_property": ["r²SCAN single point, 2 runs (58 atoms): 7 s (24 k-points) and 17 s (96 k-points) on 16 vCPUs (AMD EPYC).", "r²SCAN single point with band energies, 2 runs (58 atoms, 24 k-points): 13 s (bands at 67 k-points) and 18 s (bands at 113 k-points) on 16 vCPUs (AMD EPYC).", "r²SCAN+SOC single point with band energies (58 atoms, 24 k-points, with a search for the band edges over many further k-points): 24 s on 16 vCPUs (Intel Xeon).", "Together these used 21 vCPU-minutes."]}}